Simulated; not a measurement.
{"formula": "YScCr2O8", "space_group": "F222", "property": "lattice thermal conductivity", "of": {"temperature_K": 600}, "method": {"name": "the phonons' Boltzmann equation with three-phonon, four-phonon and isotope scattering but none by spins, and wave-like tunnelling between branches, on forces from r²SCAN+U", "program": "The DFT code, phono3py 4.13 and FourPhonon 1.3, with our own scripts for the force constants", "known_error": "Our test against measurement left out runs that failed such a check."}, "notes": ["Y and Sc are ordered here on sites with like surroundings, over which a real sample may mix them at random. The conductivity is the ordered model's. Scattering by disorder is left out, so the disordered alloy's may be several times lower, above all where it mixes unlike masses.", "The forces are those of the ferromagnetic state that was calculated, at 0 K. Heat that the spins carry is left out, and so is their scattering of phonons. That scattering would lower the lattice's part, above all where the spins are disordered. In our test at 300 K, MnF₂, MnO and MnTe, and NiO and Fe₂O₃ with a U, came out at 0.7 to 1.4 times their measured conductivities, but Cr₂O₃ at 3.4 times.", "An element's sites are numbered in the order in which the structure lists them.", "Wavevectors q are in the reciprocal axes of the conventional cell.", "The remaining notes are on the crystal's structure and ground state.", "r²SCAN+U can choose the wrong magnetic order, or give one to a crystal that really has none.", "With a U, an order of the d orbitals can distort a crystal far more than it really does."], "caution": "Some of these results are doubtful; see the notes after them.", "structure": {"cell": {"a": 6.14, "b": 9.797, "c": 9.885}, "sites": [["Y", "4a", 0, 0, 0], ["Sc", "4d", 0.25, 0.25, 0.75], ["Cr", "4b", 0, 0, 0.5], ["Cr", "4c", 0.25, 0.25, 0.25], ["O", "16k", 0.0681, 0.1561, 0.1625], ["O", "16k", 0.1722, 0.0942, 0.5969]], "relaxed_in": "r²SCAN+U (U = 1 eV on Cr)", "starting_structure": "a calculated one from the Alexandria database"}, "values": {"conductivity_W_per_m_K": null}, "ground_state": {"method": "r²SCAN+U", "program": "dft", "energy_above_hull_meV_per_atom": 64, "magnetic_order": "ferromagnetic"}, "notes_on_the_results": {"notes": ["Those differ slightly, which adds to the error of any difference between the runs, and can by itself fail a check.", "The conductivity isn't settled, since the fitted force constants miss the harmonic forces by 7.1%, where the limit is 5%. That is a failure of the fit, which in a magnet or a metal can come of the electrons changing their state as the atoms move.", "The fitted force constants miss the cubic forces by 25.9%, where the limit is 25%. That is a failure of the fit, which in a magnet or a metal can come of the electrons changing their state as the atoms move. Its phonons' widths are on average 9.9% of their frequencies, where we trust this perturbation theory only up to 8%. The solution itself came to 1.67 W/(m K), as a mean over directions. That and the figures below may be far off, and count as no values. In our tests, crystals that were too anharmonic mostly came out at 0.4 to 0.9 times their measured conductivities, but CuI at 4 times. The force constants were fitted to the forces in 112 randomly displaced supercells, without the long-range forces of Born charges, for which the crystal's gap in r²SCAN+U is too narrow.", "By direction, the solution came to 2.25 W/(m K) along a, 1.44 along b and 1.33 along c.", "The heat capacity is 3.06 MJ/(m³ K). In displacements as large as classical thermal motion's, the cubic forces are 24% of the harmonic ones. The strongest bonds set that figure, which says little of a loosely held atom. Over all the modes, most of which carry little heat, the phonons' widths are on average 9.9% of their frequencies. Four-phonon collisions make 13% of the scattering of those that carry the heat.", "Half of the heat is carried by phonons below 84 cm⁻¹, and nine tenths below 353, in a spectrum that reaches 945 and whose widest gap runs from 440 to 687. Half is carried by free paths of over 2.6 nm, in modes that hold 1.3% of the heat capacity. Half is carried by phonons that are faster than 3.2 km/s, and half by those that live longer than 0.69 ps. These medians follow whichever modes still carry the heat, so more scattering can raise them.", "By frequency, in steps of 100 cm⁻¹ from zero, the shares of the heat are 58, 24, 6, 4, 0, 0, 0 and 3%, with 4% above 800. By branch, counted from the lowest at each wavevector, the first 6 carry 23, 20, 19, 4, 2 and 3%, and the other 30 together 28%.", "These are the 8 modes with the largest shares of the heat on this mesh of 700 wavevectors, each with its number of equivalent wavevectors, its frequency, speed and lifetime, and their joint share: branch 3 at q = (0, 1/5, 0), ×2, 46 cm⁻¹, 6.6 km/s, 4.9 ps, 3.2%; branch 3 at q = (1/7, 0, 0), ×2, 68 cm⁻¹, 8.6 km/s, 2.2 ps, 2.9%; branch 3 at q = (0, 0, 1/5), ×2, 44 cm⁻¹, 6.4 km/s, 4.6 ps, 2.7%; branch 3 at q = (1/7, 0, 1/5), ×4, 79 cm⁻¹, 7.6 km/s, 1.3 ps, 2.1%; branch 3 at q = (1/7, 1/5, 0), ×4, 79 cm⁻¹, 7.6 km/s, 1.2 ps, 2.0%; branch 1 at q = (1/7, 1/5, 1/5), ×8, 35 cm⁻¹, 3.1 km/s, 3.9 ps, 1.8%; branch 2 at q = (1/7, 0, 1/5), ×4, 40 cm⁻¹, 3.9 km/s, 3.8 ps, 1.6%; branch 2 at q = (0, 1/5, 1/5), ×4, 35 cm⁻¹, 3.5 km/s, 4.9 ps, 1.6%. The modes nearest Γ also stand for the longer waves that the mesh misses, so their shares, and those of the lowest frequencies, depend on the mesh.", "It would be 11% higher without four-phonon scattering, the same with one isotope of each element, and the same by relaxation times. Tunnelling between modes gives 45% of it, or 0.75 W/(m K), which is left out of the shares of the heat above. Our own correction for the longest sound waves, which phono3py's mesh samples poorly, gives 7% of the conductivity. In grains of 100 nm, whose walls scatter every phonon, it is 1.61 W/(m K), or 96% as much. That includes 0.75 W/(m K) of tunnelling, which was calculated again with the walls' scattering added to the modes' widths. Of the heat in those grains, tunnelling aside, half is carried below 90 cm⁻¹ and nine tenths below 362, and the lowest three branches carry 60%. With tunnelling, the conductivity within such a grain is 2.18 W/(m K) along a, 1.37 along b and 1.28 along c. Tunnelling isn't calculated again for the mean values without four-phonon scattering and with one isotope of each element, but is held at 0.75 W/(m K).", "By the fitted force constants, the lowest optical mode at Γ is 89 cm⁻¹, with 99% of its kinetic energy on O (64% on O1 and 34% on O2); and the lowest mode of the waves that double the cell, at the zone-boundary point q = (1, 0, 0), is 64 cm⁻¹, with 33% of its kinetic energy on O (21% on O1 and 13% on O2), 29% on Cr (16% on Cr2 and 13% on Cr1), 25% on Y and 12% on Sc. A mode can be low because its atoms are heavy, so these shares needn't show which atom is held most loosely.", "At 600 K its phonons are strongly damped. Heat then also shifts their frequencies, which is left out, and can change the value by a third or more.", "A separate calculation of its harmonic spectrum, by frozen waves, found no imaginary mode at its own wavevectors.", "The remaining notes are on the crystal's structure and ground state.", "The crystal's structure is within 0.1 Å of space group I-4m2.", "The crystal's relaxation began in space group I-4m2 with 12 atoms in the primitive cell, and didn't keep that symmetry.", "In our tests on oxides of tetravalent or pentavalent Cr, so narrow a gap in r²SCAN with a U was typically a quarter of HSE06's. So it may be several times too narrow, though the only one that we could set against measurement was too wide."]}, "run_times": {"this_property": ["Drawing of randomly displaced supercells: 2 s on 4 vCPUs (Intel Xeon).", "r²SCAN+U single point, 120 runs (spin-polarised): from 61 s (36 atoms, 45 k-points) to 32 min (60 atoms, 4×4×4 k-mesh) on 16 vCPUs, summing to 17 h.", "r²SCAN+U single point, with its SCF unconverged, 2 runs (spin-polarised): 23 min (36 atoms, 108 k-points) and 62 min (60 atoms, 72 k-points) on 16 vCPUs (Intel Xeon).", "r²SCAN+U single point, 2 runs (spin-polarised): 28 min (36 atoms, 108 k-points) and 77 min (60 atoms, 72 k-points) on 32 vCPUs (Intel Xeon).", "phono3py and FourPhonon, phonon Boltzmann transport with three-phonon scattering and randomly sampled four-phonon processes, after a fit of force constants to given forces (12 atoms, 700 three-phonon q-points): 3.5 min on 16 vCPUs (AMD EPYC).", "Together these used 357 vCPU-hours."]}}